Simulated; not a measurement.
{"formula": "YCoGa", "space_group": "Pnma", "property": "surface energy and work function", "of": {"face": "(1 0 0)", "termination": "Y, with Co at 0.97 Å beneath it as cut"}, "method": {"name": "r²SCAN on a slab", "program": "dft", "known_error": "In our r²SCAN tests on four faces of Fe and Ni, work functions were 0.25 to 1.0 eV too low, and Fe's mean surface energy matched measurement; other magnets' are untested."}, "notes": ["The slab was started in the crystal's magnetic order, and no other was tried at the face.", "The surface stress is rough: in our test on one face of a metal, it went from 0.8 to 1.9 N/m with the mesh and the thickness.", "The moments are sizes, for each element's outermost atoms, however deep those lie. Each is within a sphere whose radius is about 0.4 of its atom's shortest bond, so a change in that bond at the face changes the value by that alone.", "The cut breaks 19.8 Y–Co (2.87 to 3.54 Å), 19.8 Y–Ga (3.03 to 3.13 Å), 13.2 Y–Y (3.49 to 3.68 Å) and 6.6 Co–Ga (2.53 Å) bonds per nm², for the two new faces together.", "The slab is bare and stoichiometric. A learned potential (PET-OMat) chose its cut and starting positions, from which r²SCAN relaxed it. A reconstruction may have been missed, and no other thickness was tried.", "The remaining notes are on the crystal's structure and ground state.", "r²SCAN puts the magnetic metals Cr, Fe and Co too low in energy beside many of their compounds, so one that has been made can seem unstable, most of all where that element is among its competing phases.", "A non-collinear magnetic order, of which none was calculated, may be lower.", "r²SCAN can give a metal moments that are too large, or that the real one lacks, and can choose the wrong order."], "caution": "The crystal's structure or ground state is in some doubt; see the notes after the results.", "values": {"surface_energy_J_per_m2": 1.62, "work_function_eV": 2.57, "tensile_surface_stress_averaged_over_directions_N_per_m": 1.3, "outer_atoms_move_out_from_slab_middle_A": {"Y": -0.22}, "moment_within_spheres_of_topmost_atoms_μB": {"Co": 1.45}, "their_moment_within_spheres_in_the_crystal_μB": {"Co": 1.48}}, "structure": {"cell": {"a": 7.214, "b": 4.418, "c": 6.85}, "sites": [["Y", "4c", 0.0206, 0.25, 0.1956], ["Co", "4c", 0.3447, 0.25, 0.9285], ["Ga", "4c", 0.1938, 0.25, 0.6041]], "relaxed_in": "r²SCAN", "starting_structure": "a calculated one from the Materials Project", "slab": {"atoms": 24, "thickness_A": 14.4, "surface_cell": {"a": 4.42, "b": 6.85, "gamma": 90.0}}}, "ground_state": {"method": "r²SCAN", "program": "dft", "energy_above_hull_meV_per_atom": 52, "magnetic_order": "antiferromagnetic"}, "notes_on_the_results": {"notes": ["The remaining notes are on the crystal's structure and ground state.", "Learned potentials relaxed some other structures of this formula and put them higher, and DFT didn't calculate them, so one may still be lower."]}, "run_times": {"this_property": ["The learned potential PET-OMat, first guess at the structure, which DFT may not use (12 atoms): 7 s on 4 vCPUs (AMD EPYC).", "The learned potential PET-OMat, screening and relaxations of candidate slabs, 3 runs (at most 96 atoms): from 41 s (1 face) to 4.0 min (15 faces) on 16 vCPUs, summing to 5.8 min.", "r²SCAN relaxation in a fixed cell, 4 runs (spin-polarised, cell with vacuum, 5 steps): from 96 s (24 atoms, 54 k-points) to 2.4 min (36 atoms, 36 k-points) on 16 vCPUs (AMD EPYC), summing to 7.6 min.", "r²SCAN single point, 7 runs (spin-polarised): from 50 s (12 atoms, 936 k-points) to 2.7 min (36 atoms, 78 k-points, cell with vacuum) on 16 vCPUs (AMD EPYC), summing to 12 min.", "Together these used 6.7 vCPU-hours.", "These runs were for 4 cuts of its faces together."]}}